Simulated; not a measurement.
{"capacitor": "A film of tetragonal (P4mm) PbZr₀.₅Ti₀.₅O₃ (001), 17 cation planes thick, ending in PbO, at the polar bulk's lattice, between VO₂-ended SrVO₃(001) electrodes", "model": "It's a periodic stack at 0 K, which starts as one domain with abrupt, coherent interfaces, though the search may move their outermost anions. One slab of the electrode joins the film's top to the next image's bottom, which shorts the capacitor. The cell's area is 31.8 Å², each plane has 2 of the film's cations, and the electrodes are strained onto it. The alloy is one ordered arrangement, with the same composition in every layer, so its gap can differ from a random alloy's. All but three planes at each face of the film move sideways as one, so in its middle the octahedra can't tilt, nor the film polarise in its plane. Each electrode is centred on the fourfold axis of a simple perovskite's cell, and the stack is held to whatever symmetry it has.", "method": "Plane-wave PAW DFT in VASP 6.6.1 at 520 eV, with 3 irreducible k-points, Gaussian smearing of 0.15 eV and no spin. For each face the learned potential PET-MAD proposed structures, from the registries that keep a simple perovskite's fourfold axis, at one orientation of the electrode. The whole stack's atoms and its third cell vector were then relaxed in r²SCAN+rVV10, with PET-MAD proposing the steps. Every other method is a single point on that structure. A barrier is the distance from the Fermi level to the film's band edge, extrapolated to its outermost cations along the straight line of the electrostatic potential at its middle's atoms, whose slope is the field. In a polar (001) fluorite that line is fitted with a tail from each face, which falls to 31% a plane, so its field is the one that the middle would have without the faces' distortions. r²SCAN+rVV10's edges are those of a crystal that repeats the film's middle, on a Γ-centred mesh and without spin–orbit coupling. Each other method's edges are those, moved by its difference from r²SCAN+rVV10 in the bulk. r²SCAN+rVV10, PBEsol, LDA and RPBE, whose gaps are too small, are each self-consistent in the whole stack. The values with HSE06's edges keep r²SCAN+rVV10's potential and Fermi level in the stack. HSE06's shift of the bulk's edges is calculated with the PAW file Pb_d, and everything else with Pb_d_GW. The polarisation is the Berry phase of the crystal that repeats the middle, and the displacement field adds the electrons' response to the film's field, by PBEsol's optical permittivity. A layer's offset is null where it lacks a fifth or more of the bulk's anions. A contact is a pair within 1.2 times the sum of its covalent radii, and isn't a bond where anions lie between two metals.", "known_errors": "These ideal interfaces miss our marks against measured ones, which are rough, oxidised and full of defects. Our 52 barriers with HSE06's edges are a mean of 0.6 eV (28%) off, counting three that we couldn't calculate as wholly wrong, and their changes between electrodes 0.47 eV (94%), with 71% of signs right. In GaN the Fermi level always came out too near the valence band, by up to 1.2 eV. In our own tests, HSE06 in the whole stack differed from its edges alone by a mean of 0.15 eV, and by up to 0.7 (25%). An electrode twice as thick moved two stacks' barriers by up to 0.07 eV (3%), and Quantum ESPRESSO matched VASP's PBEsol barriers to a mean of 0.01 eV (under 1%). The barriers' changes on switching also miss our mark. Eight are a mean of 0.7 eV (130%) from measured ones, which is worse than guessing no change. SrRuO₃'s screening length on BaTiO₃ is 2.1 and 3.4 times two measured ones. An electrode twice as thick moved two stacks' changes by 0.05 eV (14 and 10%). Faces of nearly the same energy can have very different barriers, and the search can miss a lower one. Between HfO₂, Hf₀.₅Zr₀.₅O₂ and ZrO₂ on one electrode, beyond the usual shift between those films, 30% of the barriers differed by over 0.25 eV (14% of their mean), and the worst by 2.5 eV, which can reverse the change on switching. So such a difference may come from the face that was found, and not from the film or electrode.", "numerical_checks": "The relaxation took 10 DFT points, and left a largest force of 0.015 eV/Å. A single point with spin ended with moments of up to 1.44 µB, on V, and an energy 1.401 eV a cell lower. A finer k-mesh moves PBEsol's barriers by up to 0.020 eV (0.8% of its gap), and the voltage across the film from -1.081 to -1.083 V (by 0%). Spin moves r²SCAN+rVV10's barriers by up to 0.434 eV (15.5% of its gap), and the voltage across the film from -1.246 to -1.071 V (by 14%).", "doubts": ["Some of these results are doubtful; see the notes after them."], "the_film's_bulk": {"lattice": "stress-free", "atoms_in_its_cell": 10, "that_cell's_r²SCAN+rVV10_edges_A": [5.64, 5.64, 4.257], "angles_deg": [90.0, 90.0, 90.0], "gaps_eV": {"r²SCAN+rVV10": 2.8, "PBEsol": 2.39, "LDA": 2.34, "RPBE": 2.49, "TASK": 3.41, "HSE06": 3.51}, "the_polar_phase's_r²SCAN+rVV10_polarisation_across_the_film_uC_per_cm2": 84.5, "its_PBEsol_optical_permittivity": 6.25}, "the_electrodes": {"crystal": "cubic perovskite SrVO₃", "face": "VO₂-ended SrVO₃(001)", "r²SCAN+rVV10_bulk_a_b_c_A": [3.82, 3.82, 3.82], "principal_strains_to_fit_the_film_percent": [4.4, 4.4], "atomic_planes": 7, "atoms_in_its_first_plane": {"V": 2, "O": 4}}, "on_switching": {"about": "The downward state is the upward one inverted. Each electrode keeps one registry in both polarities, but its bonding can change. Symmetry holds its faces, which may be at a saddle point. The effective screening length is ε₀ times the barrier's change over the displacement field's, and is negative where that bonding outweighs the imperfect screening.", "either_electrode": {"electron_barrier_with_the_polarisation_pointing_away_less_towards_it_eV": {"r²SCAN+rVV10": 1.25, "PBEsol": 1.08, "LDA": 1.07, "RPBE": 1.12, "the_methods_agree_in_sign": "yes", "PBEsol_on_a_finer_k-mesh": 1.08, "r²SCAN+rVV10_with_spin": 1.07}, "r²SCAN+rVV10_effective_screening_length_A": 0.075}}, "polarised_upwards": {"outcome": "It stays polar, with 89% of the bulk's polarisation across its middle.", "between_the_outermost_cation_planes_A": 33.81, "barriers_at_the_bottom_and_top_eV": {"HSE06's edges on r²SCAN+rVV10's line-up": {"for_electrons": [1.61, 0.36], "for_holes": [1.92, 3.16]}, "r²SCAN+rVV10": {"for_electrons": [1.3, 0.06], "for_holes": [1.51, 2.76]}, "PBEsol": {"for_electrons": [1.05, -0.03], "for_holes": [1.35, 2.44]}, "LDA": {"for_electrons": [1.03, -0.04], "for_holes": [1.32, 2.39]}, "RPBE": {"for_electrons": [1.12, 0.0], "for_holes": [1.38, 2.5]}, "PBEsol_on_a_finer_k-mesh": {"for_electrons": [1.07, -0.01], "for_holes": [1.33, 2.42]}, "r²SCAN+rVV10_with_spin": {"for_electrons": [1.56, 0.49], "for_holes": [1.25, 2.32]}}, "upward_field_in_the_film_MV_per_cm": {"r²SCAN+rVV10": -3.7, "PBEsol": -3.2, "LDA": -3.2, "RPBE": -3.3}, "r²SCAN+rVV10_in_the_middle": {"upward_polarisation_of_its_structure_at_no_field_uC_per_cm2": 75.6, "upward_displacement_field_uC_per_cm2": 73.6, "strain_across_the_film_percent": -0.8}, "r²SCAN+rVV10_cation_planes_from_the_bottom": {"height_A": [0.0, 1.97, 4.26, 6.18, 8.48, 10.39, 12.7, 14.61, 16.92, 18.83, 21.14, 23.06, 25.37, 27.29, 29.6, 31.51, 33.81], "cations'_offset_above_their_layer's_anions_A": [0.34, 0.33, 0.41, 0.32, 0.42, 0.32, 0.42, 0.32, 0.42, 0.32, 0.42, 0.32, 0.42, 0.32, 0.42, 0.31, 0.4], "that_offset_in_the_bulk_A": [0.48, 0.36, 0.48, 0.36, 0.48, 0.36, 0.48, 0.36, 0.48, 0.36, 0.48, 0.36, 0.48, 0.36, 0.48, 0.36, 0.48], "states_at_the_Fermi_level_per_eV_and_cation": [0.013, 0.0059, 0.00038, 0.00011, 9.7e-06, 2.2e-06, 5.9e-07, 2.2e-07, 2.2e-07, 3.4e-06, 3e-06, 6.9e-05, 0.0001, 0.0017, 0.004, 0.09, 0.041], "cations'_mean_Bader_charge_e": [1.45, 2.46, 1.4, 2.46, 1.4, 2.46, 1.4, 2.46, 1.4, 2.46, 1.4, 2.46, 1.4, 2.46, 1.4, 2.46, 1.38]}, "r²SCAN+rVV10_interfaces": {"bottom": {"outermost_cations_to_the_electrode's_first_plane_A": 2.16, "that_plane's_buckling_A": 0.14, "outermost_non-metals'_heights_beyond_those_cations_A": {"O": [0.33, 0.36]}, "contacts_from_the_film_to_the_electrode": [{"pair": "O–V", "per_nm2": 6.3, "shortest_and_mean_A": [1.71, 1.73]}, {"pair": "Pb–V", "per_nm2": 25.2, "shortest_and_mean_A": [3.49, 3.5]}, {"pair": "Pb–Sr", "per_nm2": 6.3, "shortest_and_mean_A": [3.91, 3.91]}], "Bader_charge_of_the_electrode's_nearer_half_e_per_nm2": 0.34, "outermost_non-metals'_mean_Bader_charges_e": {"O": -1.1}, "search": "Of 4 structures relaxed on PET-MAD, no other was distinct and low enough to try in DFT."}, "top": {"outermost_cations_to_the_electrode's_first_plane_A": 1.61, "that_plane's_buckling_A": 0.11, "outermost_non-metals'_heights_beyond_those_cations_A": {"O": [-0.45, -0.34]}, "contacts_from_the_film_to_the_electrode": [{"pair": "O–V", "per_nm2": 6.3, "shortest_and_mean_A": [2.01, 2.07]}, {"pair": "Pb–O", "per_nm2": 25.2, "shortest_and_mean_A": [2.54, 2.54]}, {"pair": "Pb–V", "per_nm2": 25.2, "shortest_and_mean_A": [3.28, 3.28]}, {"pair": "Pb–Sr", "per_nm2": 6.3, "shortest_and_mean_A": [3.63, 3.63]}], "Bader_charge_of_the_electrode's_nearer_half_e_per_nm2": -2.48, "outermost_non-metals'_mean_Bader_charges_e": {"O": -1.26}, "search": "Of 4 structures relaxed on PET-MAD, no other was distinct and low enough to try in DFT."}}, "r²SCAN+rVV10_structure": {"formula": "O72Pb18Ti8Zr8V8Sr6", "cell_A": [[5.64, 0.0, 0.0], [0.0, 5.64, 0.0], [0.0, 0.0, 48.761]], "only_these_atoms_are_printed": "those from 0.7 Å inside the outermost cations' planes to 3.7 Å outside", "atoms_x_y_z_A": "O 4.23 4.23 -2.21; O 1.41 4.23 -2.21; O 4.23 1.41 -2.21; O 1.41 1.41 -2.21; V 2.82 0.00 -2.09; V 0.00 2.82 -2.06; O 0.00 2.82 -0.36; O 2.82 0.00 -0.33; Pb 0.00 0.00 0.00; Pb 2.82 2.82 0.00; O 0.00 2.82 33.36; O 2.82 0.00 33.47; Pb 0.00 0.00 33.81; Pb 2.82 2.82 33.81; O 1.41 1.41 35.39; O 4.23 1.41 35.39; O 1.41 4.23 35.39; O 4.23 4.23 35.39; V 2.82 0.00 35.48; V 0.00 2.82 35.49; O 0.00 2.82 37.28; O 2.82 0.00 37.29; Sr 0.00 0.00 37.43; Sr 2.82 2.82 37.43"}}, "notes_on_the_results": {"doubts": ["In this stack, spin moves r²SCAN+rVV10's barriers by up to 0.434 eV (15.5% of its gap), and the voltage across the film from -1.246 to -1.071 V (by 14%).", "In this stack, in r²SCAN+rVV10 a band edge at a face is within 0.3 eV of the Fermi level or past it, so carriers may spill into the film and screen it more than they would with the true gap."]}, "run_times": ["r²SCAN+rVV10 relaxation of the film's bulk crystal in VASP (10 atoms): 1,257 s on 32 vCPUs (AMD EPYC).", "r²SCAN+rVV10, PBEsol, LDA, RPBE, TASK band edges of the film's bulk crystal in VASP (10 atoms): 85 s on 32 vCPUs (Intel Xeon).", "r²SCAN+rVV10, HSE06 band edges of the film's bulk crystal in VASP (10 atoms): 693 s on 32 vCPUs (Intel Xeon).", "r²SCAN+rVV10 Berry phases and PBEsol optical permittivity of the film's bulk crystal in VASP (10 atoms): 936 s on 32 vCPUs (AMD EPYC).", "r²SCAN+rVV10 relaxation of an electrode's bulk crystal in VASP (5 atoms): 609 s on 16 vCPUs (AMD EPYC).", "search for an interface's structure with the learned potential PET-MAD, 2 runs (70 atoms): 37 to 48 s each on 8 vCPUs (AMD EPYC).", "first relaxation of a capacitor with the learned potential PET-MAD (120 atoms): 16 s on 8 vCPUs (Intel Xeon).", "r²SCAN+rVV10 relaxation of a capacitor in VASP, with steps from PET-MAD, 2 runs (120 atoms): 2,483 to 5,954 s each on 32 vCPUs (AMD EPYC, Intel Xeon).", "r²SCAN+rVV10 single point of a capacitor in VASP, with Bader charges by critic2 (120 atoms): 1,669 s on 32 vCPUs (AMD EPYC).", "PBEsol, LDA, RPBE single points of a capacitor in VASP (120 atoms): 1,935 s on 32 vCPUs (Intel Xeon).", "PBEsol single point of a capacitor in VASP (120 atoms): 1,289 s on 32 vCPUs (AMD EPYC).", "r²SCAN+rVV10 single point of a capacitor with spin in VASP (120 atoms): 3,125 s on 32 vCPUs (Intel Xeon).", "single points of a capacitor in VASP, with no result: 1,929 s on 32 vCPUs (AMD EPYC).", "r²SCAN+rVV10 band edges and Berry phase of a crystal that repeats the film's middle in VASP (10 atoms): 137 s on 32 vCPUs (AMD EPYC)."]}